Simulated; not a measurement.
{"formula": "Pt5AlSb", "space_group": "P4/mmm", "property": "Bader charges", "method": {"name": "r²SCAN, with Bader's analysis of the density", "program": "our DFT code", "known_error": "In our tests on over 100 crystals, our DFT code's and VASP's mean charges of an element differed by 0.01 e in the median, and by about 0.3 e at most, in perchlorates, where our DFT code's match a calculation with all the electrons."}, "notes": ["A Bader charge is not an oxidation state: in a salt it's usually smaller, and in an alloy it also counts how the atoms share the space.", "Our own script averages the atoms' charges, and gives any maximum of the density on a bond between two like atoms of a non-metal or metalloid to those atoms.", "Electrons between the atoms, as in an electride, count as an atom's unless the density has a maximum there.", "The values leave out spin–orbit coupling."], "structure": {"cell": {"a": 3.963, "c": 7.435}, "sites": [["Pt", "1a", 0, 0, 0], ["Pt", "4i", 0, 0.5, 0.2539], ["Al", "1c", 0.5, 0.5, 0], ["Sb", "1b", 0, 0, 0.5]], "relaxed_in": "r²SCAN", "starting_structure": "a calculated one, made by putting other elements into a structure from the Materials Project or the Crystallography Open Database and relaxing it with the learned potential PET-OMat"}, "values": {"mean_charges_e": {"Pt": -0.62, "Al": 2.2, "Sb": 0.88}, "mean_basin_volumes_Å3": {"Pt": 18.9, "Al": 5.1, "Sb": 17.0}}, "ground_state": {"method": "r²SCAN", "program": "our DFT code", "energy_above_hull_meV_per_atom": 0, "magnetic_order": "none"}, "run_times": {"this_property": ["Our DFT code, r²SCAN single point with Bader charges (7 atoms, 810 k-points): 23 s on 4 vCPUs (AMD EPYC)."]}}